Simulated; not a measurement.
{"what": "the Si 2p and O 1s XPS lines at a defect", "defect": "a vacancy of O", "place": "0.9 Å into the amorphous SiO₂ from interface 2, strained Si₀.₇₅Ge₀.₂₅(110) under SiO₂", "stack": "SiO₂ on strained Si₀.₇₅Ge₀.₂₅(110)", "series": ["XPS lines: the O vacancy in a stack of SiO₂ on strained Si₀.₇₅Ge₀.₂₅(110), by its depth at interface 2, strained Si₀.₇₅Ge₀.₂₅(110) under SiO₂"], "model": "The clean cell has 231 atoms and is 10.9 × 11.5 Å in the plane. It repeats 19 Å of Si₀.₇₅Ge₀.₂₅ and 12 Å of amorphous SiO₂, with no vacuum. In the plane the Si₀.₇₅Ge₀.₂₅ has r²SCAN's lattice constant of Si (a = 5.444 Å). The alloy has its share of Ge in each plane, at random, but its atoms that bond to the film's anions are all Si, and so are those that bear H. Its band edges are those of a 16-atom cell, which in r²SCAN lay within 0.06 eV (about 10% of the gap) of the mean of six random 64-atom ones. The film is one small, fully bonded network of about 2.3 g/cm³, which stands in for the glass. The channel's atoms with one, two and three bonds to O number 10, 1 and 0 at interface 1, and 10, 0 and 0 at interface 2. The cell has the bonds of a model of SiO₂ on Si(110). That is one of 48 networks that were annealed by switching bonds under a model of springs, with six H atoms on chosen sorts of site. The learned potential PET-MAD relaxed the lowest, and r²SCAN chose among eight for a low energy, a clean gap, a small field in the channel and a usual density. The cell was aged until 47 anneals and pushes with PET-MAD proposed nothing that r²SCAN put 0.01 eV lower. r²SCAN then relaxed its atoms and its period. A real interface has many local structures, and this is only one.", "method": "XPS binding energies by ΔSCF in VASP 6.6.1, with plane waves to 420 eV and PAW potentials, in the screened hybrid HSE06, the meta-GGA r²SCAN and the GGA PBEsol, each self-consistent. A binding energy is the total energy with one core electron taken from one atom, less the ground state's, with the atoms held. The valence electrons relax about the hole. The hole is spherical and has no spin, and the other core electrons are frozen, so there are no multiplets, spin–orbit splittings, satellites or widths. The structures were relaxed beforehand in our DFT code's HSE06. The runs have the one k-point (¼, ¼, ¼). The electron leaves the cell, and the hole's periodic images are removed by this study's own solution of Komsa and Pasquarello's model, with the layers' calculated optical permittivities. That leaves a lone hole at its nearest interface, with the thick layer on each side going on for ever, and with any layer of under 8.5 Å between them as it is. No layer has free carriers. The defect has the lowest form that a search found near its site, from starts that were built by rule or proposed by learned potentials. It's named as it was built, and its bonds show what it became. Only a few of the added and near atoms have a hole. Most near ones were picked for a bond to an added atom or for the largest change of their potential in our DFT code, so they aren't typical. Each charge has the spin that a search for lower electronic states found in our DFT code, and keeps it with the hole. Of the charges that stayed at the defect, those given are up to three that HSE06 has lowest as the Fermi level crosses the gap of Si₀.₇₅Ge₀.₂₅, with the one at its top, and the neutral one of a bare O vacancy. None under −4 was tried, and those over +4 only for some impurities and added protons. The defect's own images are removed by that model too, with static permittivities, and its cell is lined up with the clean stack at the far atoms. The PAW files are Ge_d_GW, H, O and Si_GW. VASP's warning from BRMIX comes once, as a charged cell's run starts from neutral atoms' densities, and is harmless there. Where mixing didn't settle, a run went on by direct minimisation, and any error from FEXCP is that first try's.", "known_errors": "Against measurements, this study's HSE06 values (r²SCAN's at metals) were off on average by 0.32 eV (28.4%) in 55 shifts of atoms at interfaces or defects (with the right sign in 50 of the 51 of 0.3 eV or more), 0.33 eV (12.1%) in 16 shifts between layers (with the right sign in 16 of the 16 of 0.3 eV or more) and 0.42 eV (42% of a typical shift of 1 eV) in 38 lines counted from another element's or from a metal's Fermi level. Our marks are 25% with nine right signs in ten for each of the first two groups, and 0.5 eV for the third. By those, the first misses. Without GeO₂'s values, whose miss led us to change Ge's PAW file, the first group was 0.29 eV (26.6%) off, and the first misses. 49 more measured values have no calculated one. A measured peak's assignment to a bonding is itself often inferred, and some were measured on another shell, as Ga's and Ge's 3d. Of the shifts in the first two groups, Si's 36 were 0.20 eV (10.8%) off; O's 12 were 0.50 eV (32.1%) off. As a test of the frozen core, HSE06's shifts between gas molecules were set against all-electron ΔSCF in PySCF: Si 2p was, on average over 5 shifts, 0.26 eV (12%) too large; O 1s was, on average over 15 shifts, 0.02 eV (1%) off. In r²SCAN, a cell of twice the area moved six shifts in three clean stacks by up to 0.04 eV (4% of a shift of 1 eV), and a 4 × 4 mesh of k-points by up to 0.01. A shift between two layers includes this model's interface dipole. Its error can only be judged from the band offsets, which have the functional's own error too. Over this study's defects the size checks average 0.02, 0.03 and 0.07 eV at charges 0, ±1 and ±2 (about 9, 3 and 6% of the initial-state changes), though far-reaching forms have none. At ±3 and ±4, where few have one, the correction for the defect's images averages 0.4 eV (25%). No higher charge has one, so those are the least sure. ", "conventions": "A shift is positive where the binding energy is higher, and counts from a layer's mean line in the clean stack: Si 2p from that of the Si₀.₇₅Ge₀.₂₅ and O 1s from that of the amorphous SiO₂. A mean line is that of the layer's regular inner atoms, with their mean initial state and the mean screening of up to three of them. A shift's initial-state part is that of the core's Kohn–Sham level in the ground state, and its final-state part is the rest, which comes from how the hole is screened. Each binding energy is calculated as a difference from the same line in a gas, and put on an absolute scale by the measured Si 2p at 107.3 eV in SiH₄ (as given in Ozaki, arXiv:1607.05544, 2016) and O 1s at 539.9 eV in H₂O (as given in Huang, J. Chem. Theory Comput., 20, 7990, 2024). A shift uses no measured value. The valence edge of Si₀.₇₅Ge₀.₂₅ is its bulk's, at the layer's middle in the clean stack, in each functional's own bands, and a crystal's includes spin–orbit coupling. Its distance from this cell's last filled level is our DFT code's, with r²SCAN's for PBEsol. A measurement from the Fermi level is higher by that level's height over the edge. An IAO charge is an atom's charge in our DFT code's intrinsic atomic orbitals, in HSE06, without the hole. Atoms keep their numbers in the clean stack. A depth counts from the plane that divides two layers, which an interface's own atoms can lie on either side of. Both interfaces are strained Si₀.₇₅Ge₀.₂₅(110) under SiO₂. Added atoms follow the last. A change is an atom's binding energy with the defect, less its own in the clean stack. Places in Å count from the defect's centre, with z across the layers. A size check is what a cell of twice the area, relaxed again, would add to a line's initial-state part, going by the potential at that atom in our DFT code's HSE06. The values don't include it.", "mean_lines_of_the_clean_stack": [{"line": "Si 2p", "layer": "Si₀.₇₅Ge₀.₂₅", "inner_atoms": 54, "of_which_a_hole_counts_in_the_mean": 1, "shift_eV": "the zero", "Si 2p binding energy from the valence edge of Si₀.₇₅Ge₀.₂₅, eV": {"HSE06": 99.41, "r²SCAN": 99.53, "PBEsol": 99.83}, "standard_deviation_of_their_initial_state_shifts_in_PBEsol_eV": 0.06, "slope_of_the_layer's_initial_state_shifts_along_z_in_PBEsol_eV_per_nm": 0.01, "part of the line that is screening by the other layers, in the continuum model, eV": 0.02}, {"line": "Si 2p", "layer": "amorphous SiO₂", "inner_atoms": 17, "of_which_a_hole_counts_in_the_mean": 3, "shift_eV": {"HSE06": 3.91, "r²SCAN": 4.02, "PBEsol": 3.64}, "Si 2p binding energy from the valence edge of Si₀.₇₅Ge₀.₂₅, eV": {"HSE06": 103.31, "r²SCAN": 103.55, "PBEsol": 103.47}, "standard_deviation_of_their_initial_state_shifts_in_PBEsol_eV": 0.13, "slope_of_the_layer's_initial_state_shifts_along_z_in_PBEsol_eV_per_nm": 0.03, "part of the line that is screening by the other layers, in the continuum model, eV": -0.26}, {"line": "O 1s", "layer": "amorphous SiO₂", "inner_atoms": 34, "of_which_a_hole_counts_in_the_mean": 3, "shift_eV": "the zero", "O 1s binding energy from the valence edge of Si₀.₇₅Ge₀.₂₅, eV": {"HSE06": 532.33, "r²SCAN": 532.63, "PBEsol": 532.78}, "standard_deviation_of_their_initial_state_shifts_in_PBEsol_eV": 0.12, "slope_of_the_layer's_initial_state_shifts_along_z_in_PBEsol_eV_per_nm": 0.03, "part of the line that is screening by the other layers, in the continuum model, eV": -0.22}], "the_same_atoms_in_the_clean_stack": [{"atom": "Si148", "place": "2.4 Å into the amorphous SiO₂ from interface 2", "bonds_angstrom": {"O181": 1.598, "O213": 1.609, "O195": 1.615, "O221": 1.616}, "iao_charge": 1.83, "Si 2p shift, eV": {"HSE06": 3.63, "r²SCAN": 3.73, "PBEsol": 3.33}, "parts_of_PBEsol's_shift_eV": {"initial_state": 1.28, "final_state": 2.05}}, {"atom": "Si1", "place": "0.6 Å into the Si₀.₇₅Ge₀.₂₅ from interface 2", "bonds_angstrom": {"O221": 1.663, "Si3": 2.359, "Si7": 2.372, "Si23": 2.421}, "iao_charge": 0.53, "Si 2p shift, eV": {"HSE06": 1.0, "r²SCAN": 0.99, "PBEsol": 0.88}, "parts_of_PBEsol's_shift_eV": {"initial_state": 0.51, "final_state": 0.37}}, {"atom": "O213", "place": "3.1 Å into the amorphous SiO₂ from interface 2", "bonds_angstrom": {"Si148": 1.609, "Si149": 1.62}, "bond_angles_degrees": [145], "iao_charge": -0.93, "O 1s shift, eV": {"HSE06": -0.17, "r²SCAN": -0.16, "PBEsol": -0.18}, "parts_of_PBEsol's_shift_eV": {"initial_state": 0.01, "final_state": -0.19}}], "with_the_defect": [{"charge": "0", "net_spin_moment_mu_B": 0, "Fermi levels at which our DFT code's HSE06 has it lowest of the charges that stayed at the defect, in eV over the valence edge of Si₀.₇₅Ge₀.₂₅ where that layer comes nearest, in a gap of 0.9 eV": [0.0, 0.9], "place": "0.9 Å into the amorphous SiO₂ from interface 2", "new_bonds_angstrom": {"Si1–Si148": 2.54}, "atoms_with_a_hole": [{"atom": "Si148", "which": "1.4 Å from the defect's centre", "place": "2.2 Å into the amorphous SiO₂ from interface 2", "bonds_angstrom": {"O181": 1.616, "O195": 1.627, "O213": 1.636, "Si1": 2.54}, "iao_charge": 1.48, "Si 2p shift, eV": {"HSE06": 2.85, "r²SCAN": 2.89, "PBEsol": 2.56}, "parts_of_PBEsol's_shift_eV": {"initial_state": 1.49, "final_state": 1.07}, "change_eV": {"HSE06": -0.78, "r²SCAN": -0.84, "PBEsol": -0.77}, "parts_of_PBEsol's_change_eV": {"initial_state": 0.21, "final_state": -0.98}, "size_check_eV": -0.01}, {"atom": "Si1", "which": "1.4 Å from the defect's centre", "place": "0.3 Å into the Si₀.₇₅Ge₀.₂₅ from interface 2", "bonds_angstrom": {"Si3": 2.375, "Si7": 2.403, "Si23": 2.492, "Si148": 2.54}, "iao_charge": -0.13, "Si 2p shift, eV": {"HSE06": 0.4, "r²SCAN": 0.35, "PBEsol": 0.34}, "parts_of_PBEsol's_shift_eV": {"initial_state": 0.26, "final_state": 0.08}, "change_eV": {"HSE06": -0.6, "r²SCAN": -0.63, "PBEsol": -0.54}, "parts_of_PBEsol's_change_eV": {"initial_state": -0.24, "final_state": -0.3}, "size_check_eV": -0.01}, {"atom": "O213", "which": "2.5 Å from the defect's centre", "place": "2.9 Å into the amorphous SiO₂ from interface 2", "bonds_angstrom": {"Si149": 1.635, "Si148": 1.636}, "bond_angles_degrees": [149], "iao_charge": -0.91, "O 1s shift, eV": {"HSE06": -0.42, "r²SCAN": -0.42, "PBEsol": -0.45}, "parts_of_PBEsol's_shift_eV": {"initial_state": 0.14, "final_state": -0.59}, "change_eV": {"HSE06": -0.25, "r²SCAN": -0.26, "PBEsol": -0.27}, "parts_of_PBEsol's_change_eV": {"initial_state": 0.13, "final_state": -0.4}, "size_check_eV": -0.01}], "near_atoms_angstrom": {"Si1": [0.74, 0.03, 1.15], "Si148": [0.3, -0.34, -1.32], "O181": [0.31, 1.05, -2.15], "O213": [-0.91, -1.17, -2.04], "O195": [1.67, -1.16, -1.65], "Si7": [2.12, 1.97, 1.47], "Si23": [-0.68, 0.09, 3.2], "Si3": [2.2, -1.79, 1.63], "O216": [0.09, -3.48, 0.05], "O231": [-3.12, -1.91, -0.02], "O184": [-0.11, 3.7, 0.14], "O198": [-3.14, 2.11, -0.07], "O174": [3.2, 2.12, 0.23], "O173": [3.45, -1.81, 0.54], "Si134": [0.29, 2.18, -3.3], "Si4": [0.81, -3.69, 1.53], "Si149": [-1.9, -1.39, -3.33]}, "PBEsol's initial-state changes of the near atoms' lines, with no hole, eV": {"Si1 2p": -0.24, "Si148 2p": 0.21, "O181 1s": 0.13, "O213 1s": 0.13, "O195 1s": 0.07, "Si7 2p": 0.19, "Si23 2p": 0.24, "Si3 2p": 0.09, "O216 1s": 0.02, "O231 1s": 0.0, "O184 1s": 0.01, "O198 1s": 0.02, "O174 1s": 0.01, "O173 1s": 0.01, "Si134 2p": 0.06, "Si4 2p": -0.02, "Si149 2p": 0.09}}], "agreement_of_the_functionals_on_the_changes": {"margin": 0.1, "all methods": {"on_each_atom's_sign": {"agree": 3, "disagree": 0}, "on_each_pair's_order": {"agree": 3, "disagree": 0}}, "r²SCAN against HSE06": {"on_each_atom's_sign": {"agree": 3, "disagree": 0}, "on_each_pair's_order": {"agree": 3, "disagree": 0}, "mean_difference": -0.0333, "mean_absolute_difference_as_percent_of_the_mean_size": 6.1, "mean_absolute_difference_in_changes_between_atoms_as_percent_of_their_mean_size": 9.4}, "PBEsol against HSE06": {"on_each_atom's_sign": {"agree": 3, "disagree": 0}, "on_each_pair's_order": {"agree": 3, "disagree": 0}, "mean_difference": 0.0167, "mean_absolute_difference_as_percent_of_the_mean_size": 5.5, "mean_absolute_difference_in_changes_between_atoms_as_percent_of_their_mean_size": 15.1}}, "median minutes for one hole on 32 CPUs, with each functional starting from the last one's orbitals": {"PBEsol": 3.9, "r²SCAN": 5.2, "HSE06": 23.9}, "run_times": ["single points of the ground state in VASP, in PBEsol, then r²SCAN, then HSE06, 2 runs (230 to 231 atoms): 2,141 to 2,427 s each on 32 vCPUs (AMD EPYC, Intel Xeon).", "single points with a core hole in VASP, in PBEsol, then r²SCAN, then HSE06, 13 runs (230 to 231 atoms): 1,481 to 2,490 s each on 32 vCPUs (AMD EPYC, Intel Xeon)."]}